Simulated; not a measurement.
{"material": "amorphous MgO on In₂AsP", "family": "amorphous insulators on silicon, germanium and other cubic channels", "design": {"channel": "In2AsP", "host": "Mg", "guest": null, "share": 0.4, "nitrogen": 0}, "what": "one periodic stack of amorphous MgO and In₂AsP(001), with two interfaces", "formula": "In48Mg95As20O107P20", "method": "A stack is periodic, with two abrupt interfaces on In₂AsP(001), and has no native oxide, interlayer, hydrogen or fixed charge. Both of the channel's faces end in In. The insulator has just enough extra anions to take the electrons of the faces' cut bonds. The channel is an unstrained, ordered cell of eight atoms, and not a random alloy. The insulator was melted and quenched between the faces by the learned potential PET-MAD, with every mass set to 25 u, under restraints that keep the channel whole, its back bonds free of anions, the anions apart and the film unpolarised. Then r²SCAN relaxed it for up to about eight steps at one k-point, with the channel's inner planes held, and lined up the two sides by the potentials at their atoms. The insulator's edges are medians over 6 cells of the glass alone, which PET-MAD quenched and r²SCAN relaxed. They are from PBE0 with 1/ε∞ of exact exchange, in one snapshot of PET-MAD's zero-point and 300 K vibrations. The channel's edges are HSE06's at r²SCAN's lattice, with the valence edge raised as spin–orbit coupling raises r²SCAN's. The code is our DFT code, but for the channel's lattice and spin–orbit shift and the glass's ε∞, which are VASP's.", "check_against_measurements": {"summary": "This method failed its check, against internal photoemission from one group on 12 channels and photoemission from seven groups on silicon. Between channels, a change in the insulator's conduction edge over the channel's valence edge was 0.68 eV off (root mean square), where 0.5 was allowed and predicting no change gives 0.70. A change of insulator was 0.69 eV off for electrons, against 0.64, and 0.87 for holes, against 0.92. Without silica, both were about twice as far off as predicting no change. Against internal photoemission, the conduction edges of insulators other than silica lay 0.5 eV too low on silicon, on average, and 0.5 eV too high on germanium. Barriers for holes were 0.7 eV too high on average, and Al₂O₃'s and HfO₂'s on silicon 0.9 to 2.3 eV too high. Nine of the alloy channels weren't compared, SiGe among them. The channel's gap, which the barrier for electrons subtracts, is unchecked, as are the density, the permittivity and the bonds.", "properties": {}}, "caveats": ["The potential feels no long-range field, and it sets where the ions near the interface end up, and so the interface's dipole. Melting eight pairs again in r²SCAN moved their mean barriers by up to 0.7 eV, and the standard errors leave that out.", "A stack has a gap if r²SCAN gives it over 0.3 eV at its one k-point. The others are averaged in, and the mean is unsound if they are the majority.", "By our own rule, a cell is partly crystallised if its cations' strongest Bragg peak is over half a perfect crystal's. Glassy ones have 0.15 to 0.4 of it, and some lie between.", "The hybrid's gaps of these glasses can miss those of real films by about 2 eV either way. Silica's is 9.9 eV against a measured 8.9 (Afanas'ev and Stesmans, 2000)."], "this_stack": {"electron_barrier_ev": 2.697, "hole_barrier_ev": 2.22, "r2scan_gap_at_one_k_point_ev": 1.519}, "mean_of_all_stacks": {"electron_barrier_ev": 2.542, "hole_barrier_ev": 2.375, "percent_with_a_gap": 100.0}, "partly_crystallised": false, "strongest_bragg_peak_of_the_cations": 0.152, "mean_atom_of_the_channel_faces": {"bonds_to_insulator_anions": 2.125, "bonds_to_insulator_cations": 0.625, "bonds_along_the_face": 0.0, "share_with_under_four_bonds": 0.062}, "largest_force_left_ev_angstrom": 0.072, "quench_ps": 14.1, "structure_from_learned_potential": {"lattice_angstrom": [[12.012, 0.0, 0.0], [0.0, 12.012, 0.0], [0.0, 0.0, 34.502]], "sites_fractional": [["In", 0.01, 0.0119, 0.4341], ["In", 0.2218, 0.2384, 0.4367], ["In", 0.0385, 0.5179, 0.436], ["In", 0.2461, 0.7521, 0.437], ["In", 0.5325, 0.0159, 0.4383], ["In", 0.7354, 0.2537, 0.425], ["In", 0.5351, 0.5291, 0.4357], ["In", 0.7398, 0.7466, 0.4319], ["P", 0.1296, 0.3769, 0.3907], ["As", 0.3713, 0.1187, 0.3972], ["P", 0.1289, 0.8819, 0.3927], ["As", 0.3756, 0.625, 0.3944], ["P", 0.6218, 0.3898, 0.3877], ["As", 0.8736, 0.1236, 0.3898], ["P", 0.6276, 0.8816, 0.39], ["As", 0.8772, 0.6153, 0.3935], ["In", 0.0059, 0.2534, 0.3474], ["In", 0.2488, 0.0025, 0.3479], ["In", 0.003, 0.7497, 0.3501], ["In", 0.2503, 0.5031, 0.3474], ["In", 0.4973, 0.2473, 0.3494], ["In", 0.7454, 0.999, 0.3456], ["In", 0.5037, 0.7519, 0.3487], ["In", 0.7519, 0.5053, 0.3457], ["P", 0.125, 0.125, 0.3046], ["As", 0.375, 0.375, 0.3046], ["P", 0.125, 0.625, 0.3046], ["As", 0.375, 0.875, 0.3046], ["P", 0.625, 0.125, 0.3046], ["As", 0.875, 0.375, 0.3046], ["P", 0.625, 0.625, 0.3046], ["As", 0.875, 0.875, 0.3046], ["In", 0.004, 0.0, 0.2611], ["In", 0.246, 0.25, 0.2611], ["In", 0.004, 0.5, 0.2611], ["In", 0.246, 0.75, 0.2611], ["In", 0.504, 0.0, 0.2611], ["In", 0.746, 0.25, 0.2611], ["In", 0.504, 0.5, 0.2611], ["In", 0.746, 0.75, 0.2611], ["P", 0.125, 0.375, 0.2176], ["As", 0.375, 0.125, 0.2176], ["P", 0.125, 0.875, 0.2176], ["As", 0.375, 0.625, 0.2176], ["P", 0.625, 0.375, 0.2176], ["As", 0.875, 0.125, 0.2176], ["P", 0.625, 0.875, 0.2176], ["As", 0.875, 0.625, 0.2176], ["In", 0.004, 0.25, 0.1741], ["In", 0.246, 0.0, 0.1741], ["In", 0.004, 0.75, 0.1741], ["In", 0.246, 0.5, 0.1741], ["In", 0.504, 0.25, 0.1741], ["In", 0.746, 0.0, 0.1741], ["In", 0.504, 0.75, 0.1741], ["In", 0.746, 0.5, 0.1741], ["P", 0.125, 0.125, 0.1306], ["As", 0.375, 0.375, 0.1306], ["P", 0.125, 0.625, 0.1306], ["As", 0.375, 0.875, 0.1306], ["P", 0.625, 0.125, 0.1306], ["As", 0.875, 0.375, 0.1306], ["P", 0.625, 0.625, 0.1306], ["As", 0.875, 0.875, 0.1306], ["In", 0.0027, 0.0041, 0.0891], ["In", 0.2494, 0.2491, 0.0858], ["In", 0.0033, 0.4999, 0.085], ["In", 0.2429, 0.754, 0.0872], ["In", 0.5091, 0.9939, 0.0873], ["In", 0.7445, 0.2562, 0.0871], ["In", 0.5089, 0.4951, 0.086], ["In", 0.7507, 0.7454, 0.0868], ["P", 0.1259, 0.3709, 0.0387], ["As", 0.3913, 0.1263, 0.0425], ["P", 0.1318, 0.8934, 0.0456], ["As", 0.379, 0.6319, 0.0441], ["P", 0.6438, 0.3886, 0.0413], ["As", 0.8905, 0.1407, 0.0452], ["P", 0.6311, 0.8707, 0.0422], ["As", 0.8846, 0.6341, 0.0384], ["In", 0.0393, 0.2204, 0.9926], ["In", 0.2589, 0.0109, 0.9989], ["In", 0.9921, 0.8006, 0.0023], ["In", 0.2469, 0.509, 0.0028], ["In", 0.545, 0.2357, 0.0043], ["In", 0.762, 0.0068, 0.0069], ["In", 0.5262, 0.7296, 0.9979], ["In", 0.7462, 0.5506, 0.986], ["Mg", 0.356, 0.5461, 0.9069], ["O", 0.2599, 0.8818, 0.8833], ["O", 0.8636, 0.3589, 0.8636], ["Mg", 0.5643, 0.5803, 0.614], ["Mg", 0.4686, 0.5419, 0.5307], ["O", 0.3079, 0.245, 0.7867], ["O", 0.1611, 0.5779, 0.8695], ["O", 0.0277, 0.2536, 0.7877], ["O", 0.7698, 0.3738, 0.7495], ["Mg", 0.5658, 0.8532, 0.6539], ["O", 0.5396, 0.1766, 0.6055], ["O", 0.5961, 0.1761, 0.4528], ["Mg", 0.1379, 0.7843, 0.785], ["Mg", 0.2406, 0.7217, 0.6315], ["Mg", 0.6528, 0.7071, 0.7115], ["O", 0.0854, 0.0462, 0.6198], ["Mg", 0.3065, 0.9723, 0.6015], ["O", 0.5949, 0.0173, 0.8883], ["O", 0.0921, 0.2733, 0.8699], ["O", 0.1995, 0.4652, 0.7802], ["O", 0.6303, 0.0044, 0.6755], ["O", 0.8393, 0.7272, 0.808], ["Mg", 0.3048, 0.0082, 0.8523], ["Mg", 0.0044, 0.7679, 0.4878], ["O", 0.0697, 0.7919, 0.8379], ["O", 0.5047, 0.4589, 0.5784], ["O", 0.1771, 0.1419, 0.9691], ["O", 0.0923, 0.4045, 0.6499], ["O", 0.532, 0.5248, 0.8947], ["O", 0.1701, 0.0422, 0.8178], ["O", 0.7592, 0.8247, 0.7378], ["O", 0.522, 0.7628, 0.8012], ["O", 0.6415, 0.4098, 0.816], ["Mg", 0.9361, 0.0826, 0.6437], ["Mg", 0.5535, 0.1219, 0.8454], ["O", 0.0113, 0.4078, 0.7246], ["O", 0.235, 0.8129, 0.5787], ["Mg", 0.5737, 0.1424, 0.701], ["O", 0.0224, 0.9383, 0.7662], ["Mg", 0.7134, 0.2969, 0.8562], ["Mg", 0.334, 0.4393, 0.5883], ["O", 0.2783, 0.6193, 0.6814], ["O", 0.494, 0.7855, 0.7065], ["O", 0.7601, 0.1828, 0.8996], ["Mg", 0.9629, 0.4842, 0.6727], ["Mg", 0.7946, 0.2544, 0.9491], ["Mg", 0.6907, 0.7656, 0.7852], ["Mg", 0.9685, 0.6547, 0.8368], ["O", 0.7525, 0.0588, 0.5311], ["Mg", 0.059, 0.9533, 0.8518], ["Mg", 0.6885, 0.4378, 0.7026], ["Mg", 0.5558, 0.8939, 0.8354], ["Mg", 0.7827, 0.7834, 0.8565], ["O", 0.2242, 0.3156, 0.7094], ["O", 0.5269, 0.216, 0.5283], ["Mg", 0.8759, 0.7614, 0.9275], ["Mg", 0.5794, 0.4299, 0.9387], ["O", 0.9502, 0.5128, 0.8048], ["Mg", 0.1871, 0.9954, 0.7588], ["O", 0.4219, 0.9477, 0.5583], ["Mg", 0.2406, 0.4492, 0.6725], ["O", 0.3057, 0.5314, 0.5354], ["Mg", 0.0519, 0.5328, 0.761], ["Mg", 0.7144, 0.4105, 0.5076], ["Mg", 0.1508, 0.1386, 0.9117], ["Mg", 0.1584, 0.9709, 0.6665], ["Mg", 0.4834, 0.8032, 0.5795], ["Mg", 0.3703, 0.9072, 0.7072], ["Mg", 0.3982, 0.2173, 0.6329], ["Mg", 0.2861, 0.1643, 0.7124], ["Mg", 0.2628, 0.5477, 0.8232], ["O", 0.3136, 0.1353, 0.5955], ["Mg", 0.9021, 0.2778, 0.7422], ["O", 0.9925, 0.9448, 0.4905], ["Mg", 0.9167, 0.0092, 0.9264], ["Mg", 0.0811, 0.9045, 0.5857], ["Mg", 0.7605, 0.9143, 0.6917], ["Mg", 0.7675, 0.8097, 0.6002], ["O", 0.9296, 0.2069, 0.6848], ["Mg", 0.7169, 0.0546, 0.7791], ["O", 0.9848, 0.1904, 0.5417], ["O", 0.7172, 0.6171, 0.5946], ["O", 0.0218, 0.4616, 0.9247], ["Mg", 0.1532, 0.8767, 0.9275], ["O", 0.5285, 0.6957, 0.5377], ["Mg", 0.3539, 0.3978, 0.7704], ["Mg", 0.1473, 0.3258, 0.7589], ["O", 0.8068, 0.4418, 0.6575], ["O", 0.0795, 0.1604, 0.4634], ["O", 0.2531, 0.8319, 0.7423], ["O", 0.1713, 0.0091, 0.5466], ["Mg", 0.9755, 0.0975, 0.7978], ["O", 0.957, 0.4996, 0.5789], ["Mg", 0.2053, 0.2043, 0.832], ["O", 0.0421, 0.7554, 0.9451], ["O", 0.3408, 0.0342, 0.7407], ["Mg", 0.4769, 0.3484, 0.6876], ["O", 0.7068, 0.9273, 0.8173], ["Mg", 0.8759, 0.483, 0.9021], ["Mg", 0.2034, 0.6583, 0.5511], ["Mg", 0.1598, 0.1649, 0.5806], ["O", 0.6376, 0.2899, 0.6819], ["Mg", 0.0629, 0.0734, 0.5139], ["O", 0.8008, 0.1442, 0.6184], ["Mg", 0.5788, 0.3085, 0.5749], ["Mg", 0.2848, 0.8991, 0.5301], ["O", 0.6777, 0.1406, 0.9752], ["Mg", 0.0902, 0.6061, 0.9231], ["Mg", 0.3819, 0.7656, 0.7728], ["Mg", 0.1545, 0.4156, 0.8937], ["O", 0.1016, 0.6699, 0.4543], ["O", 0.5817, 0.142, 0.7578], ["O", 0.1687, 0.5942, 0.602], ["O", 0.068, 0.9976, 0.908], ["O", 0.3187, 0.9317, 0.6548], ["Mg", 0.446, 0.1136, 0.563], ["O", 0.7231, 0.7782, 0.6587], ["O", 0.5652, 0.9306, 0.4883], ["Mg", 0.6697, 0.1708, 0.5043], ["O", 0.5485, 0.4411, 0.4887], ["Mg", 0.9588, 0.5442, 0.5252], ["Mg", 0.7722, 0.6117, 0.6492], ["O", 0.8584, 0.1132, 0.757], ["O", 0.425, 0.1932, 0.6865], ["Mg", 0.7896, 0.5048, 0.7863], ["Mg", 0.9653, 0.2808, 0.4944], ["O", 0.4276, 0.5155, 0.8137], ["O", 0.9138, 0.9518, 0.6783], ["O", 0.3736, 0.6922, 0.8853], ["O", 0.37, 0.3871, 0.6422], ["O", 0.2908, 0.1487, 0.8818], ["Mg", 0.0747, 0.2841, 0.6861], ["Mg", 0.4911, 0.6632, 0.8471], ["O", 0.5978, 0.6766, 0.4581], ["Mg", 0.2152, 0.4035, 0.5163], ["O", 0.7507, 0.4182, 0.9436], ["Mg", 0.6504, 0.0677, 0.6228], ["O", 0.4646, 0.7133, 0.6254], ["O", 0.9423, 0.8185, 0.6003], ["O", 0.5251, 0.8033, 0.944], ["O", 0.9353, 0.6385, 0.6538], ["Mg", 0.6593, 0.2795, 0.7771], ["Mg", 0.4412, 0.6505, 0.6785], ["O", 0.4466, 0.0194, 0.8233], ["O", 0.4865, 0.4204, 0.7379], ["Mg", 0.7992, 0.4747, 0.5805], ["O", 0.8102, 0.8986, 0.8988], ["O", 0.3084, 0.3158, 0.4799], ["Mg", 0.6034, 0.6607, 0.9202], ["O", 0.1983, 0.3409, 0.5689], ["O", 0.0445, 0.6826, 0.5343], ["O", 0.8837, 0.9178, 0.9748], ["Mg", 0.9135, 0.8031, 0.7631], ["Mg", 0.1691, 0.724, 0.7085], ["Mg", 0.5576, 0.5102, 0.7777], ["Mg", 0.2244, 0.7379, 0.8589], ["O", 0.5044, 0.2811, 0.9476], ["O", 0.6985, 0.1662, 0.8221], ["O", 0.7441, 0.6948, 0.9509], ["O", 0.6052, 0.5727, 0.6737], ["O", 0.3236, 0.4007, 0.8838], ["Mg", 0.0008, 0.6548, 0.5973], ["O", 0.7353, 0.3294, 0.5589], ["O", 0.7449, 0.8232, 0.5435], ["Mg", 0.0966, 0.4417, 0.5969], ["Mg", 0.3758, 0.8228, 0.9201], ["O", 0.8508, 0.795, 0.4713], ["Mg", 0.9305, 0.2169, 0.8829], ["O", 0.6771, 0.6045, 0.7576], ["Mg", 0.9886, 0.3678, 0.8276], ["Mg", 0.6459, 0.8808, 0.9139], ["O", 0.0488, 0.6936, 0.7479], ["O", 0.6147, 0.9103, 0.5999], ["O", 0.2704, 0.7039, 0.8063], ["O", 0.8837, 0.6489, 0.8857], ["O", 0.6206, 0.7614, 0.8727], ["Mg", 0.9697, 0.043, 0.7218], ["O", 0.0421, 0.4308, 0.4905], ["O", 0.3293, 0.805, 0.4858], ["Mg", 0.9612, 0.8017, 0.6577], ["Mg", 0.7658, 0.0396, 0.8596], ["Mg", 0.4688, 0.2932, 0.4844], ["Mg", 0.5002, 0.4155, 0.8522], ["O", 0.5702, 0.5697, 0.973], ["O", 0.1234, 0.8083, 0.6619], ["Mg", 0.6082, 0.1566, 0.92], ["Mg", 0.8312, 0.1821, 0.5642], ["O", 0.5384, 0.2625, 0.873], ["Mg", 0.497, 0.7805, 0.4894], ["O", 0.2817, 0.8831, 0.9621], ["Mg", 0.8322, 0.9168, 0.5095], ["O", 0.2391, 0.5521, 0.9474], ["O", 0.796, 0.2861, 0.4809], ["Mg", 0.632, 0.9427, 0.5424], ["Mg", 0.4245, 0.1161, 0.7768], ["O", 0.1332, 0.082, 0.7094], ["O", 0.7935, 0.5417, 0.5212], ["Mg", 0.3914, 0.2629, 0.9015], ["Mg", 0.7001, 0.6698, 0.5373], ["O", 0.9287, 0.0708, 0.8512], ["Mg", 0.7893, 0.2727, 0.6582], ["O", 0.944, 0.1852, 0.9431]]}, "structure_after_r2scan": {"lattice_angstrom": [[12.012, 0.0, 0.0], [0.0, 12.012, 0.0], [0.0, 0.0, 34.502]], "sites_fractional": [["In", 0.9805, 0.9713, 0.4391], ["In", 0.2078, 0.2218, 0.4382], ["In", 0.0331, 0.5051, 0.438], ["In", 0.2387, 0.7416, 0.4367], ["In", 0.5248, 0.0051, 0.4387], ["In", 0.7294, 0.2418, 0.4264], ["In", 0.5392, 0.5197, 0.4376], ["In", 0.7348, 0.748, 0.431], ["P", 0.1259, 0.3689, 0.3915], ["As", 0.3651, 0.1119, 0.398], ["P", 0.1213, 0.8735, 0.3936], ["As", 0.375, 0.6156, 0.396], ["P", 0.621, 0.3819, 0.3884], ["As", 0.8726, 0.1128, 0.3929], ["P", 0.6208, 0.8785, 0.3884], ["As", 0.8735, 0.6099, 0.3957], ["In", 0.9999, 0.2464, 0.3488], ["In", 0.2421, 0.9966, 0.349], ["In", 0.9984, 0.7433, 0.3508], ["In", 0.2466, 0.4982, 0.3486], ["In", 0.4922, 0.2423, 0.3504], ["In", 0.7439, 0.9982, 0.3462], ["In", 0.4974, 0.7453, 0.3491], ["In", 0.749, 0.5019, 0.3467], ["P", 0.125, 0.125, 0.3046], ["As", 0.375, 0.375, 0.3046], ["P", 0.125, 0.625, 0.3046], ["As", 0.375, 0.875, 0.3046], ["P", 0.625, 0.125, 0.3046], ["As", 0.875, 0.375, 0.3046], ["P", 0.625, 0.625, 0.3046], ["As", 0.875, 0.875, 0.3046], ["In", 0.004, 0.0, 0.2611], ["In", 0.246, 0.25, 0.2611], ["In", 0.004, 0.5, 0.2611], ["In", 0.246, 0.75, 0.2611], ["In", 0.504, 0.0, 0.2611], ["In", 0.746, 0.25, 0.2611], ["In", 0.504, 0.5, 0.2611], ["In", 0.746, 0.75, 0.2611], ["P", 0.125, 0.375, 0.2176], ["As", 0.375, 0.125, 0.2176], ["P", 0.125, 0.875, 0.2176], ["As", 0.375, 0.625, 0.2176], ["P", 0.625, 0.375, 0.2176], ["As", 0.875, 0.125, 0.2176], ["P", 0.625, 0.875, 0.2176], ["As", 0.875, 0.625, 0.2176], ["In", 0.004, 0.25, 0.1741], ["In", 0.246, 0.0, 0.1741], ["In", 0.004, 0.75, 0.1741], ["In", 0.246, 0.5, 0.1741], ["In", 0.504, 0.25, 0.1741], ["In", 0.746, 0.0, 0.1741], ["In", 0.504, 0.75, 0.1741], ["In", 0.746, 0.5, 0.1741], ["P", 0.125, 0.125, 0.1306], ["As", 0.375, 0.375, 0.1306], ["P", 0.125, 0.625, 0.1306], ["As", 0.375, 0.875, 0.1306], ["P", 0.625, 0.125, 0.1306], ["As", 0.875, 0.375, 0.1306], ["P", 0.625, 0.625, 0.1306], ["As", 0.875, 0.875, 0.1306], ["In", 0.9963, 0.0123, 0.0866], ["In", 0.2485, 0.2479, 0.0854], ["In", 0.0015, 0.5002, 0.0849], ["In", 0.2388, 0.7594, 0.0867], ["In", 0.5077, 0.9935, 0.0867], ["In", 0.7499, 0.2503, 0.0863], ["In", 0.509, 0.4946, 0.0865], ["In", 0.7505, 0.7452, 0.0865], ["P", 0.1225, 0.3694, 0.0392], ["As", 0.3861, 0.124, 0.0421], ["P", 0.1266, 0.8962, 0.044], ["As", 0.3794, 0.6335, 0.0463], ["P", 0.6426, 0.3869, 0.0425], ["As", 0.8962, 0.1557, 0.0411], ["P", 0.6287, 0.8674, 0.0424], ["As", 0.8798, 0.6288, 0.0383], ["In", 0.0528, 0.2714, 0.9749], ["In", 0.2468, 0.0203, 0.9961], ["In", 0.9844, 0.7957, 0.0024], ["In", 0.2424, 0.5144, 0.007], ["In", 0.5445, 0.2319, 0.0058], ["In", 0.7637, 0.0079, 0.0118], ["In", 0.5247, 0.7194, 0.9987], ["In", 0.7396, 0.5343, 0.9874], ["Mg", 0.324, 0.5382, 0.9084], ["O", 0.2552, 0.8622, 0.8843], ["O", 0.8636, 0.3376, 0.8651], ["Mg", 0.5571, 0.5581, 0.6137], ["Mg", 0.4572, 0.5251, 0.5313], ["O", 0.2985, 0.2194, 0.7858], ["O", 0.1735, 0.5483, 0.8742], ["O", 0.0186, 0.2293, 0.7874], ["O", 0.7593, 0.349, 0.7483], ["Mg", 0.5596, 0.8284, 0.6527], ["O", 0.5341, 0.155, 0.6056], ["O", 0.589, 0.1644, 0.453], ["Mg", 0.1299, 0.7599, 0.7872], ["Mg", 0.2189, 0.703, 0.6319], ["Mg", 0.6404, 0.6827, 0.712], ["O", 0.0754, 0.0232, 0.6202], ["Mg", 0.2918, 0.9565, 0.6018], ["O", 0.5918, 0.0057, 0.8907], ["O", 0.0895, 0.2522, 0.8684], ["O", 0.1854, 0.4401, 0.7819], ["O", 0.6202, 0.98, 0.6749], ["O", 0.829, 0.711, 0.8128], ["Mg", 0.2993, 0.9863, 0.8522], ["Mg", 0.9975, 0.7525, 0.4892], ["O", 0.0633, 0.765, 0.841], ["O", 0.4947, 0.439, 0.5784], ["O", 0.1844, 0.1583, 0.9637], ["O", 0.0815, 0.3843, 0.6494], ["O", 0.5459, 0.5136, 0.8913], ["O", 0.1633, 0.0167, 0.8186], ["O", 0.75, 0.7968, 0.7392], ["O", 0.5164, 0.7365, 0.8027], ["O", 0.6369, 0.3911, 0.8159], ["Mg", 0.9266, 0.0581, 0.644], ["Mg", 0.5424, 0.1051, 0.8472], ["O", 0.9988, 0.3865, 0.7243], ["O", 0.217, 0.7938, 0.5779], ["Mg", 0.5632, 0.118, 0.7007], ["O", 0.0116, 0.9146, 0.7685], ["Mg", 0.7087, 0.2816, 0.8568], ["Mg", 0.3261, 0.4175, 0.5888], ["O", 0.2661, 0.5979, 0.681], ["O", 0.4821, 0.7597, 0.7079], ["O", 0.7555, 0.1677, 0.9007], ["Mg", 0.952, 0.4625, 0.6718], ["Mg", 0.7927, 0.2319, 0.9519], ["Mg", 0.6814, 0.7291, 0.7854], ["Mg", 0.9539, 0.631, 0.8393], ["O", 0.746, 0.0422, 0.5314], ["Mg", 0.0527, 0.9299, 0.8531], ["Mg", 0.6801, 0.4136, 0.7011], ["Mg", 0.5472, 0.8733, 0.8351], ["Mg", 0.7675, 0.8045, 0.852], ["O", 0.2116, 0.2908, 0.7086], ["O", 0.5179, 0.1985, 0.5286], ["Mg", 0.8783, 0.7309, 0.9242], ["Mg", 0.5766, 0.4186, 0.9371], ["O", 0.9365, 0.4911, 0.8056], ["Mg", 0.1783, 0.9693, 0.7591], ["O", 0.4117, 0.9276, 0.5598], ["Mg", 0.2301, 0.4268, 0.6725], ["O", 0.2945, 0.5149, 0.5365], ["Mg", 0.0375, 0.5093, 0.7615], ["Mg", 0.7106, 0.3965, 0.5095], ["Mg", 0.1505, 0.1199, 0.9092], ["Mg", 0.1457, 0.9459, 0.6668], ["Mg", 0.4756, 0.7842, 0.5792], ["Mg", 0.3587, 0.8823, 0.7068], ["Mg", 0.3941, 0.1987, 0.6337], ["Mg", 0.2749, 0.1397, 0.7124], ["Mg", 0.2548, 0.5284, 0.8221], ["O", 0.3068, 0.1194, 0.5974], ["Mg", 0.8915, 0.2527, 0.7417], ["O", 1.0, 0.922, 0.4995], ["Mg", 0.9155, 0.9913, 0.9287], ["Mg", 0.0683, 0.8886, 0.5834], ["Mg", 0.7493, 0.89, 0.6931], ["Mg", 0.7601, 0.7891, 0.598], ["O", 0.9197, 0.1838, 0.6848], ["Mg", 0.7072, 0.0394, 0.7801], ["O", 0.9783, 0.1728, 0.5425], ["O", 0.7108, 0.5938, 0.5935], ["O", 0.0376, 0.4092, 0.9346], ["Mg", 0.1506, 0.8597, 0.9293], ["O", 0.521, 0.6786, 0.5367], ["Mg", 0.3448, 0.3723, 0.7724], ["Mg", 0.1361, 0.3026, 0.758], ["O", 0.7971, 0.415, 0.6528], ["O", 0.0669, 0.1437, 0.4643], ["O", 0.2434, 0.807, 0.7435], ["O", 0.1737, 0.0001, 0.5486], ["Mg", 0.9664, 0.0726, 0.7979], ["O", 0.9429, 0.4765, 0.5784], ["Mg", 0.1982, 0.1786, 0.8299], ["O", 0.036, 0.7446, 0.9467], ["O", 0.3318, 0.0091, 0.7407], ["Mg", 0.4664, 0.3262, 0.6893], ["O", 0.6981, 0.9185, 0.8193], ["Mg", 0.8819, 0.4435, 0.9081], ["Mg", 0.1883, 0.6393, 0.5516], ["Mg", 0.1542, 0.1504, 0.5819], ["O", 0.6279, 0.2664, 0.6822], ["Mg", 0.0661, 0.0614, 0.5146], ["O", 0.7927, 0.1202, 0.6183], ["Mg", 0.5705, 0.2888, 0.5753], ["Mg", 0.2762, 0.8815, 0.5308], ["O", 0.6735, 0.1317, 0.9776], ["Mg", 0.0769, 0.5832, 0.924], ["Mg", 0.3763, 0.7425, 0.773], ["Mg", 0.159, 0.3848, 0.8931], ["O", 0.0939, 0.6602, 0.4544], ["O", 0.5725, 0.1206, 0.7577], ["O", 0.1503, 0.5772, 0.6021], ["O", 0.0657, 0.9807, 0.9091], ["O", 0.3042, 0.9061, 0.6546], ["Mg", 0.437, 0.0938, 0.5635], ["O", 0.7136, 0.7571, 0.659], ["O", 0.5572, 0.917, 0.4881], ["Mg", 0.6614, 0.1546, 0.5047], ["O", 0.541, 0.4277, 0.4898], ["Mg", 0.9428, 0.5213, 0.5249], ["Mg", 0.7591, 0.5968, 0.6493], ["O", 0.8489, 0.0897, 0.7573], ["O", 0.4152, 0.1711, 0.6874], ["Mg", 0.7762, 0.4731, 0.7869], ["Mg", 0.9589, 0.2603, 0.4942], ["O", 0.4146, 0.485, 0.8147], ["O", 0.9015, 0.929, 0.6791], ["O", 0.3745, 0.6774, 0.8884], ["O", 0.363, 0.3686, 0.6433], ["O", 0.2904, 0.1299, 0.8798], ["Mg", 0.063, 0.2633, 0.685], ["Mg", 0.4922, 0.6429, 0.8512], ["O", 0.5972, 0.6719, 0.4573], ["Mg", 0.205, 0.3863, 0.5168], ["O", 0.7533, 0.3974, 0.9463], ["Mg", 0.6431, 0.043, 0.6221], ["O", 0.4644, 0.6941, 0.6257], ["O", 0.9317, 0.7996, 0.6001], ["O", 0.5252, 0.7919, 0.9453], ["O", 0.9213, 0.6162, 0.6535], ["Mg", 0.6459, 0.2602, 0.7768], ["Mg", 0.428, 0.6301, 0.6775], ["O", 0.4414, 0.9975, 0.8238], ["O", 0.4764, 0.3961, 0.7396], ["Mg", 0.7935, 0.44, 0.5926], ["O", 0.8113, 0.8779, 0.9007], ["O", 0.2985, 0.2978, 0.481], ["Mg", 0.6022, 0.6481, 0.9205], ["O", 0.19, 0.323, 0.5696], ["O", 0.0283, 0.6596, 0.5341], ["O", 0.8787, 0.9178, 0.9787], ["Mg", 0.9044, 0.7803, 0.7647], ["Mg", 0.1576, 0.7008, 0.7099], ["Mg", 0.5456, 0.4885, 0.7786], ["Mg", 0.2222, 0.7179, 0.861], ["O", 0.5054, 0.2693, 0.9489], ["O", 0.688, 0.152, 0.8227], ["O", 0.7476, 0.6695, 0.9486], ["O", 0.6008, 0.5496, 0.6739], ["O", 0.3239, 0.3824, 0.8939], ["Mg", 0.9857, 0.6343, 0.5961], ["O", 0.7281, 0.3137, 0.5609], ["O", 0.7452, 0.8012, 0.5392], ["Mg", 0.0855, 0.4233, 0.5965], ["Mg", 0.375, 0.8124, 0.9217], ["O", 0.8588, 0.8335, 0.4594], ["Mg", 0.9265, 0.1943, 0.8831], ["O", 0.6681, 0.5794, 0.7587], ["Mg", 0.9833, 0.3455, 0.8268], ["Mg", 0.6448, 0.8696, 0.9158], ["O", 0.0384, 0.6705, 0.7504], ["O", 0.6128, 0.8861, 0.5979], ["O", 0.2653, 0.6838, 0.8082], ["O", 0.9286, 0.5961, 0.8951], ["O", 0.6173, 0.7539, 0.8736], ["Mg", 0.9599, 0.0174, 0.7224], ["O", 0.0356, 0.4124, 0.4911], ["O", 0.3227, 0.7935, 0.4854], ["Mg", 0.9479, 0.78, 0.6577], ["Mg", 0.7561, 0.0367, 0.861], ["Mg", 0.46, 0.2789, 0.4848], ["Mg", 0.4964, 0.3983, 0.8542], ["O", 0.5657, 0.5583, 0.9726], ["O", 0.1079, 0.7849, 0.6646], ["Mg", 0.6045, 0.1447, 0.9219], ["Mg", 0.8252, 0.164, 0.5645], ["O", 0.5325, 0.2466, 0.8747], ["Mg", 0.4894, 0.7669, 0.4888], ["O", 0.2809, 0.8871, 0.9621], ["Mg", 0.8338, 0.91, 0.5115], ["O", 0.2248, 0.5647, 0.9528], ["O", 0.7879, 0.2685, 0.4828], ["Mg", 0.6291, 0.9211, 0.5407], ["Mg", 0.4167, 0.0912, 0.7763], ["O", 0.1224, 0.0546, 0.7104], ["O", 0.7863, 0.5348, 0.5108], ["Mg", 0.3875, 0.2415, 0.905], ["Mg", 0.6928, 0.6476, 0.5356], ["O", 0.9212, 0.0501, 0.8518], ["Mg", 0.7784, 0.2443, 0.6584], ["O", 0.9436, 0.1726, 0.9416]]}, "definitions": "The barrier for holes is the channel's valence edge less the insulator's, and that for electrons is the insulator's conduction edge less the channel's. By our own rule, the glass's valence edge passes over one filled level for every 20 anions, which in oxides usually puts it 0.2 to 0.7 eV under the highest, and with nitrogen can put it further. Its conduction edge passes over up to as many empty levels that are spread over fewer than ten atoms.", "run_times": ["r²SCAN and HSE06 on the channel's crystal in our DFT code (8 atoms): 118 s on 16 vCPUs (AMD EPYC).", "melt, quench and vibrations of the glass with PET-MAD, 6 runs (132 atoms): 2,167 to 2,276 s each on 4 vCPUs (AMD EPYC).", "r²SCAN relaxation of the glass in our DFT code, 6 runs (132 atoms): 111 to 925 s each on 16 vCPUs (AMD EPYC, Intel Xeon).", "levels of the glass in our DFT code, once with HSE06 and twice with dielectric-dependent PBE0, 6 runs (132 atoms): 323 to 548 s each on 16 vCPUs (AMD EPYC).", "melt and quench of the insulator on the channel with PET-MAD, 10 runs (290 atoms): 1,223 to 3,472 s each on 16 vCPUs (AMD EPYC).", "r²SCAN relaxation of the stack in our DFT code, 10 runs (290 atoms): 247 to 987 s each on 16 vCPUs (AMD EPYC, Intel Xeon)."]}